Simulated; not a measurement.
{"formula": "La3Ta2As2N4", "space_group": "I4/mmm", "property": "optical response and colour of a metal", "method": {"name": "r²SCAN", "program": "dft", "known_error": "In our tests on 21 metals, its reflectance near 633 nm missed the measured one by 4 percentage points in the median, but by 19 to 28 in copper, TiN and AuAl₂, and in an earlier test by 38 in VN."}, "notes": ["The spectrum is that of independent particles, without local fields or spin–orbit coupling. The free electrons' damping isn't calculated, but taken as 0.1 eV. The transitions between bands are smeared by 0.1 eV, and their lifetimes, which would smooth peaks and dips, are left out.", "A reflectance is a flat surface's at normal incidence, and the colour is that of its mirror reflection in daylight. They and ε are means over polarisations. The film is free-standing and has that mean ε, and the sunlight is AM1.5G. The sphere is far smaller than the wavelength, and a value for a range is a mean over photon energy.", "r²SCAN misplaces the f levels of La, so the transitions from or to them are unreliable.", "The lowest plasmon is taken as the first energy at which ε₁ rises through zero with an ε₂ under 2, or under 5 if that zero is sharp. The strongest peak of energy loss can lie far higher."], "values": {"unscreened_plasma_energy_of_free_electrons_eV": 2.22, "least_unscreened_plasma_energy_over_polarisations_eV": 0.29, "polarisation_of_plasmon_and_onset": "across c", "lowest_plasmon_eV": 0.75, "interband_onset_eV": 0.51, "width_of_clear_window_above_plasmon_eV": 0.32, "reflectance_percent": {"450 nm": 37, "550 nm": 39, "633 nm": 42, "650 nm": 43}, "permittivity_at_633_nm": {"ε1": 14, "ε2": 13}, "interband_ε2": {"0.5 eV": 0.69, "0.75 eV": 0.64, "1 eV": 1.7, "1.25 eV": 4.7, "1.5 eV": 4.6, "2 eV": 14, "3 eV": 10, "5 eV": 7.7}, "colour_CIELAB": {"L*": 69, "a*": 2, "b*": 3, "C*": 4}, "sunlight_absorbed_by_an_opaque_piece_percent": 63, "daylight_through_a_10_nm_film_percent": 33, "width_of_hyperbolic_range_eV": 0.36, "absorption_of_a_small_sphere_in_water_um2_per_um3": {"400 to 700 nm": 9.6, "700 to 1350 nm": 1.7}, "mean_interband_ε2_from_800_to_2500_nm": 2.6}, "structure": {"cell": {"a": 4.159, "c": 22.662}, "sites": [["La", "2a", 0, 0, 0], ["La", "4e", 0, 0, 0.1608], ["Ta", "4e", 0, 0, 0.4152], ["As", "4e", 0, 0, 0.3034], ["N", "8g", 0, 0.5, 0.0755]], "relaxed_in": "r²SCAN", "starting_structure": "a calculated one from the Alexandria database"}, "ground_state": {"method": "r²SCAN", "program": "dft", "energy_above_hull_meV_per_atom": 95, "magnetic_order": "none"}, "notes_on_the_results": {"notes": ["The free electrons' plasma energy is 2.22 eV (2.7 across c and 0.3 along c). The plasmon is given for light polarised across c, where the crystal conducts best. With the transitions between bands, the lowest plasmon lies at 0.75 eV, where that polarisation's ε₁ rises through zero and ε₂, with the free electrons' part, is 2.5. With such a loss a zero counts only if its width is under a fifth of its energy, and this one's width is 0.14 eV, which depends on the assumed damping. By axis, the lowest plasmons are: 0.75 eV across c and none under 8 eV (a zero at 4.10 eV is too damped) along c.", "Up to 8 eV, the mean ε₂ of the transitions between bands has local peaks of 14 at 2.0 eV, 11 at 3.3 eV and 9.1 at 5.9 eV. For light polarised across c, the ε₂ of the transitions between bands first reaches 1 at 0.51 eV. It stays under 1 from the plasmon up to 1.07 eV, which is a clear window of 0.32 eV.", "At 633 nm, depending on the polarisation, it reflects 40% across c and 47% along c, a contrast of 7 points.", "Between 0.5 and 5 eV, a small sphere of it in water absorbs with its most prominent peak at 0.68 eV, where its cross-section for each volume is 14 μm² per μm³ and ε is −2.8 + 3.3i for the polarisation that absorbs most. By 5 eV that cross-section has risen further, to 43. The sphere's plasmon needs ε₁ near −3.5 and a small ε₂.", "From 0.3 eV, the lowest energy that is looked at, to 0.66 eV the crystal is hyperbolic: ε₁ is negative for one polarisation and positive for another, and in both larger in size than ε₂. The loss matters least at 0.39 eV, where ε is −32 + 12i across c and 17 + 0.18i along c. Its upper end is set by the negative ε₁, and just beyond it ε is −3.2 + 3.5i across c."]}, "run_times": {"this_property": ["r²SCAN single point with independent-particle optics (11 atoms, 324 k-points, 162-point k-mesh for the optics, 160 bands, k·p interpolation between the k-points): 1.9 min on 4 vCPUs (AMD EPYC)."]}}